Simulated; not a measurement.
{"formula": "CsPbBr3", "space_group": "Pnma", "property": "relaxed structure and ground state", "method": {"name": "r²SCAN0", "program": "dft", "in_general": "The crystal is relaxed with density functional theory in a plane-wave PAW code, using r²SCAN0, a hybrid of r²SCAN with a quarter of exact exchange, with spin. DFT starts from a learned potential's guess (PET-MAD or PET-OMat) where that lies near the starting structure, and from the starting structure too where the guess goes far. A few collinear magnetic orders are tried wherever a moment survives, and the relaxation keeps the starting symmetry unless such an order lowers it. All this is at 0 K, for perfectly ordered crystals, without zero-point energy, spin–orbit coupling, a Hubbard U or long-range dispersion forces. Here r²SCAN relaxes each crystal first and searches its magnetic orders. r²SCAN0 then relaxes it again on a coarser k-mesh, and its energy is corrected to the usual mesh by the change that r²SCAN shows between the two. In HSE06, where we tested it, that leaves an error of about 2 meV per atom in an insulator, and up to 20 in a metal. Where both functionals give a crystal no moments and a gap of over 0.15 eV, and r²SCAN shows that the coarser mesh displaces its structure, that is corrected in the same way.", "caveats": ["Spin–orbit coupling, which is left out, may narrow this gap. In our tests on 186 insulators with lead, pooled over methods from PBE and r²SCAN to hybrids and G₀W₀, it took 0.3 eV off the gap in the median, and up to 1.4."]}, "values": {"volume_Å3_per_atom": 40.32, "density_g_per_cm3": 4.78, "formation_energy_eV_per_atom": -1.547, "band_gap_eV": 3.58, "least_direct_gap_eV": 3.58, "magnetic_order": "none"}, "structure": {"cell": {"a": 8.439, "b": 11.78, "c": 8.113}, "sites": [["Cs", "4c", 0.0614, 0.25, 0.4816], ["Pb", "4a", 0, 0, 0], ["Br", "4c", 0.49, 0.25, 0.5698], ["Br", "8d", 0.2029, 0.5363, 0.6996]], "relaxed_in": "r²SCAN0", "starting_structure": "a measured one from the Crystallography Open Database", "before_relaxation": {"space_group": "Pnma", "cell": {"a": 8.244, "b": 11.735, "c": 8.198}, "sites": [["Cs", "4c", 0.031, 0.25, 0.493], ["Pb", "4a", 0, 0, 0], ["Br", "4c", 0.4963, 0.25, 0.5455], ["Br", "8d", 0.2065, 0.5239, 0.7061]]}}, "measured": ["Measured at an unlisted temperature: a = 8.244 Å, b = 11.735 Å and c = 8.198 Å (Stoumpos et al., Crystal Growth & Design, 2013; COD 4510745). The relaxed volume is 1.7% larger. In the measured cell, the relaxed fractional coordinates put every atom within 0.27 Å of its measured place."], "notes_on_the_results": {"notes": ["Relaxed CsPbBr₃: space group Pnma, 20 atoms in the primitive cell, 40.32 Å³ per atom, 4.78 g/cm³", "Neighbours: Cs has 9 Br (8 at 3.67 to 3.99 and 1 at 4.51 Å) [1 more Br at 4.87 Å]. Pb has 6 Br (2 at 3.00 and 4 at 3.01 Å) [PbBr₆ octahedron]. Br1 has 2 Pb at 3.00 Å (158° apart) and 3 Cs (2 at 3.69 and 1 at 4.51 Å). Br2 has 2 Pb at 3.01 Å (153° apart) and 3 Cs (1 at 3.67, 1 at 3.94 and 1 at 3.99 Å).", "DFT ends in this structure both from the starting structure and from a learned potential's guess.", "Formation energy: −1.547 eV per atom, from bcc Cs (space group Im-3m), fcc Pb (space group Fm-3m) and solid Br₂ (space group Cmce).", "Magnetism: no moments.", "r²SCAN had relaxed the crystal to 40.55 Å³ per atom.", "Band gap (r²SCAN0): 3.58 eV, direct, at Γ. Spin–orbit coupling, which is left out, may narrow this gap. In our tests on 186 insulators with lead, pooled over methods from PBE and r²SCAN to hybrids and G₀W₀, it took 0.3 eV off the gap in the median, and up to 1.4. On this structure r²SCAN's gap is 2.40 eV, and direct."]}, "run_times": {"this_calculation": ["r²SCAN single point, 3 runs (20 atoms): from 6 s (8 k-points) to 44 s (18 k-points, spin-polarised) on 4 vCPUs (AMD EPYC), summing to 92 s.", "r²SCAN single point (20 atoms, 72 k-points): 7 s on 16 vCPUs (AMD EPYC).", "r²SCAN relaxation, 2 runs (20 atoms): 37 s (18 k-points, 8 steps) and 43 s (72 k-points, 3 steps) on 16 vCPUs.", "r²SCAN relaxation (20 atoms, 8 k-points, 7 steps): 66 s on 4 vCPUs (AMD EPYC).", "r²SCAN0 relaxation (20 atoms, 8 k-points, 4 steps): 6.6 min on 16 vCPUs (AMD EPYC).", "r²SCAN single point with band energies (20 atoms, 18 k-points, bands at 47 k-points): 14 s on 16 vCPUs (AMD EPYC).", "r²SCAN single point with band energies (20 atoms, 18 k-points, bands at 4 k-points): 12 s on 4 vCPUs (AMD EPYC).", "r²SCAN0 single point (20 atoms, 8 k-points): 37 s on 32 vCPUs (AMD EPYC).", "Together these used 2.7 vCPU-hours."]}}